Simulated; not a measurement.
{"formula": "Li2SrOsCl8", "space_group": "P-1", "property": "effective masses", "method": {"name": "r²SCAN+rVV10 without spin–orbit coupling or phonons, as the bare bands' conductivity masses, averaged over each edge's carriers at 300 K", "program": "The DFT code and BoltzTraP2 26.3.1"}, "notes": ["A carrier's mass is the harmonic mean over directions.", "The distance to the next band is the least at one k-point, among the states within 0.1 eV of the edge.", "Spin–orbit coupling on its heavy atoms can change the masses markedly.", "The moments are held in their order, which a real crystal may have lost at 300 K. Another order, even of nearly the same energy, can halve or double a heavy mass.", "Values are capped at 50 mₑ. A heavier mass is only rough, and the interpolation's noise can make it far too light.", "The remaining notes are on the crystal's structure and ground state.", "Without a U, the gap in r²SCAN+rVV10 of a compound with moments on an open d shell can be several times too narrow.", "The magnetic orders were compared without spin–orbit coupling, which is strong on Os, and can change which is lowest.", "r²SCAN+rVV10 can choose the wrong magnetic order, or give one to a crystal that really has none."], "caution": "Some of these results are doubtful; see the notes after them.", "structure": {"cell": {"a": 5.933, "b": 6.049, "c": 8.069, "alpha": 86.1, "beta": 85.6, "gamma": 84.98}, "sites": [["Li", "2i", 0.4487, 0.467, 0.2164], ["Sr", "1a", 0, 0, 0], ["Os", "1b", 0, 0, 0.5], ["Cl", "2i", 0.2229, 0.2917, 0.4912], ["Cl", "2i", 0.2224, 0.8092, 0.7039], ["Cl", "2i", 0.2488, 0.8363, 0.2899], ["Cl", "2i", 0.2966, 0.3396, 0.9842]], "relaxed_in": "r²SCAN+rVV10", "starting_structure": "a calculated one from the Alexandria database"}, "values": {"electron_mass_mₑ": 44, "electron_masses_by_direction_mₑ": {"at 6° from [110]": 20, "at 11° from [1−11]": "over 50", "at 12° from [1−1−1]": "over 50"}, "electron_density_of_states_mass_mₑ": 15, "effective_density_of_conduction_states_at_300_K_per_cm3": 1.4e+21, "distance_to_the_next_conduction_band_of_its_spin_eV": 0.06, "hole_mass_mₑ": 18, "hole_masses_by_direction_mₑ": {"at 20° from [1−10]": 9.8, "at 19° from [110]": 19, "at 3° from the normal to the ab plane": "over 50"}, "hole_density_of_states_mass_mₑ": 11, "effective_density_of_valence_states_at_300_K_per_cm3": 9.2e+20, "distance_to_the_next_valence_band_of_its_spin_eV": 0.43}, "ground_state": {"method": "r²SCAN+rVV10", "program": "dft", "energy_above_hull_meV_per_atom": 77, "magnetic_order": "antiferromagnetic"}, "notes_on_the_results": {"notes": ["Electrons: 20.3 mₑ at 6° from [110], 80 at 11° from [1−11] and 150 at 12° from [1−1−1], with a harmonic mean of 43.9. Their density-of-states mass, with all bands and valleys, is 14.7 mₑ. At the edge's own wavevector, the next band of its spin lies 0.10 eV higher. Among the states within 0.1 eV of the edge, that vertical distance falls to about 0.06 eV.", "Holes: 9.78 mₑ at 20° from [1−10], 18.8 at 19° from [110] and 74 at 3° from the normal to the ab plane, with a harmonic mean of 17.7. Their density-of-states mass, with all bands and valleys, is 11.0 mₑ. At the edge's own wavevector, the next band of its spin lies 0.54 eV lower. Among the states within 0.1 eV of the edge, that vertical distance falls to about 0.43 eV.", "The gap of these bands, 0.78 eV, is well under HSE06's, 1.94, so their edges may be other states than the real ones, or have other shapes.", "The magnetic cell is twice as large as the crystal's primitive cell. That folds the bands, so the next band can be the same one, brought from another wavevector.", "The remaining notes are on the crystal's structure and ground state.", "By the formula's charges, its Os has four 5d electrons, and in an octahedron spin–orbit coupling usually leaves such an ion with no moment (J = 0). So the real crystal may well have no moments on Os, and no order of them. In our tests K₂OsBr₆ and Ba₂YIrO₆ kept their moments even with the coupling, though both are really non-magnetic (Warzanowski et al., doi:10.1103/PhysRevB.108.125120, 2023; and Hammerath et al., arXiv:1707.06027, 2017)."], "on_the_method": {"known_error": "We have no test on magnets or on bands as narrow as its electrons' and holes', whose masses depend strongly on the functional, and whose real carriers often hop as small polarons."}}, "run_times": {"this_property": ["r²SCAN+rVV10 single point with band energies, 4 runs (24 atoms, 72 k-points, spin-polarised): from 42 s (bands at 155 k-points) to 2.2 min (bands at 320 k-points) on 16 vCPUs, summing to 5.1 min.", "BoltzTraP2, band interpolation and Boltzmann transport (24 atoms, 8 bands, 174 irreducible k-points): 3 s on 4 vCPUs (Intel Xeon).", "Together these used 82 vCPU-minutes."]}}